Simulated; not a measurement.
{"formula": "SiO2", "space_group": "Cmcm", "property": "spin–orbit splittings at the band edges", "method": {"name": "r²SCAN with spin–orbit coupling", "program": "dft", "known_error": "In our tests on 11 semiconductors with no atom heavier than tellurium, r²SCAN's split-off energies were typically 5% under the measured ones (in Carrier and Wei, arXiv:cond-mat/0403409), while its gaps are usually too narrow, and its spin splittings have had only one test against measurement (Sakano et al., arXiv:1205.3005)."}, "notes": ["The bands, and so the gap, were made self-consistent with spin–orbit coupling, with no atom moved.", "The crystal has an inversion, which with time reversal keeps every level twofold, so no band's spins are split.", "The remaining notes are on the crystal's structure and ground state.", "A crystal with this formula and space group has been made, but this one began from another, predicted structure, and needn't have the same arrangement of atoms.", "The gap in r²SCAN is typically 20 to 30% too narrow, by our tests."], "caution": "The crystal's structure or ground state is in some doubt; see the notes after the results.", "structure": {"cell": {"a": 7.504, "b": 16.2, "c": 5.232}, "sites": [["Si", "4c", 0, 0.0569, 0.25], ["Si", "8g", 0.2065, 0.6962, 0.25], ["O", "4a", 0, 0, 0], ["O", "4c", 0, 0.6697, 0.25], ["O", "8d", 0.25, 0.25, 0], ["O", "8g", 0.1763, 0.1134, 0.25]], "relaxed_in": "r²SCAN", "starting_structure": "a calculated one from the Alexandria database"}, "values": {"r²SCAN_gap_without_the_coupling_eV": 6.18, "r²SCAN_gap_with_the_coupling_eV": 6.18, "valence_top_at": "Γ", "conduction_bottom_at": "Γ", "valence_spin_splitting_meV": 0, "valence_spin_splitting_coefficient_α_eV_Å": 0, "conduction_spin_splitting_meV": 0, "conduction_spin_splitting_coefficient_α_eV_Å": 0}, "measured": ["Measured on SiO2 (amorphous, fused silica): band gap 9.0 eV (298 K).", "Measured on SiO2 (phase not stated): band gap 9.0 eV (indirect).", "Measured on SiO2 (phase not stated): band gap 9.0 eV (300 K)."], "ground_state": {"method": "r²SCAN", "program": "dft", "energy_above_hull_meV_per_atom": 22, "magnetic_order": "none"}, "notes_on_the_results": {"notes": ["Without the coupling, the valence edge at Γ has three levels within 74 meV. With it, the second pair of levels there lies 6.4 meV lower than the first, and the third 75 meV lower. The closest fit to one threefold level has a split-off energy of 8.6 meV. That doesn't count as a value, since unrelated levels can fit so small an energy by chance.", "Without the coupling, the conduction edge isn't a threefold level that lies clear of the other bands, so it gets no split-off energy.", "The remaining notes are on the crystal's structure and ground state.", "The crystal lies 22 meV per atom above another structure of this formula, a measured one (COD 9005017) in space group P3_221."]}, "run_times": {"this_property": ["r²SCAN+SOC single point with band energies (18 atoms, 32 k-points, with a search for the band edges over many further k-points): 20 s on 16 vCPUs (Intel Xeon)."]}}